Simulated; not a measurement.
{"formula": "RuSi", "space_group": "Pm-3m", "property": "dilute substitutional solute", "of": {"solute": "S"}, "method": {"name": "r²SCAN supercell, relaxed in a fixed cell and corrected for its strain", "program": "dft", "known_error": "In pure non-magnetic metals, plain r²SCAN missed 22 measured heats of solution by 0.13 eV on average and up to 0.5, 32 changes of volume by 0.6 Å³ and up to 3.8, with transition metals' the worst, and 18 bindings with a vacancy by 0.07 eV and up to 0.2, and all three heats at saturation were 0.3 to 0.7 eV too high; no compound was checked."}, "notes": ["One atom of S took the place of one of Si or Ru in a supercell of 64 atoms that repeats every 10.1 Å, and the atoms were relaxed in the fixed cell. Each of two unlike sites was calculated.", "The remaining notes are on the crystal's structure and ground state.", "A real form can lie above another if it is made at high pressure or temperature. DFT can also misrank two forms, as r²SCAN puts rutile above anatase, and hcp Co above bcc."], "caution": "Some of these results are doubtful; see the notes after them.", "values": {"replaces": "Si", "heat_of_solution_from_its_element_eV": 1.33, "chemical_potential_of_the_replaced_atom_for_that_heat_from_its_element_eV": -1.3, "heat_of_solution_at_saturation_eV": 2.39, "change_of_volume_Å3_per_solute_atom": 2.2, "strongest_binding_with_a_neighbouring_vacancy_that_is_not_rare_at_that_chemical_potential_eV": null}, "structure": {"cell": {"a": 2.913}, "sites": [["Ru", "1a", 0, 0, 0], ["Si", "1b", 0.5, 0.5, 0.5]], "relaxed_in": "r²SCAN", "starting_structure": "a calculated one from the Materials Project"}, "ground_state": {"method": "r²SCAN", "program": "dft", "energy_above_hull_meV_per_atom": 10, "magnetic_order": "none"}, "notes_on_the_results": {"notes": ["With a lone vacancy of Si, a check fails. It seems to shift the Fermi level of so small a supercell, which can make its energy far too high. So any figure below for the binding energy is only as calculated, and doesn't count as a value.", "Its heat of solution on Si is 1.33 eV, counted from orthorhombic S₈ (space group Fddd). That is for the growth of the host that favours the solute most, with a chemical potential, counted from the element at 0 K, of −1.30 eV for Si, in equilibrium with elemental Ru. The heat would be 4.26 eV on Ru, in the growth that favours each. So those differences needn't be site preferences. The S prefers the site of Si to that of Ru by 3.71 eV where the host is grown poorest in Si, and the site of Si to that of Ru by 2.15 eV where it is poorest in Ru. At saturation the heat on Si is 2.39 eV, with chemical potentials, counted from the elements at 0 K, of −1.05 eV for S and −1.30 eV for Si, in equilibrium with elemental Ru and solid RuS₂ from the Materials Project. The higher the heat at saturation, the less dissolves.", "With the S on Si, relaxing moves the nearest atoms: 8 Ru by 0.01 Å outwards; 6 Si by 0.04 Å outwards. The S stays on the site, and as nearest neighbours has 8 Ru at 2.53 Å and 6 Si at 2.95 Å. By the cell's stress and the host's bulk modulus, each atom of S would swell the crystal by 2.2 Å³, or 18% of a mean atom's volume. This state has no moments, and no run started with one on the solute.", "On Ru the S would change the volume by +7.0 Å³, ends 0.79 Å off the site, and has 2 Si at 2.17 Å and 2 Ru at 2.47 Å.", "Its binding energy with a vacancy of Si at 2.91 Å is 0.90 eV, so they attract. There the S, which is on Si, moves 0.62 Å towards the empty site, which is 21% of the way. With other neighbours it is 0.90 eV for Ru at 2.52 Å. Each is counted from the solute and the vacancy in cells of their own, with every cell corrected for its strain. With the vacancy of Ru at 2.52 Å, the S has gone 32% of the way to that site, and the pair might part more easily by leaving it there. A lone vacancy takes −0.85 eV on Si and 2.07 eV on Ru, in the growth for which the heat of solution is given. A kind that takes over 0.3 eV more than the cheapest is rare, and its binding doesn't count.", "No site between the atoms was calculated. Each cell was relaxed again after the S, or a lone vacancy's neighbour, had been pushed 0.3 Å off its place, so that no symmetry could hold it. That lowered the cell's energy by 0.64 eV for the lone S on Ru, and the results above are for that form. A lower form may still have been missed. Zero-point motion and the entropy of vibrations are left out.", "The remaining notes are on the crystal's structure and ground state.", "The crystal lies 10 meV per atom above another structure of this formula, one from the Materials Project in space group P2_13."]}, "run_times": {"this_property": ["Choice of a supercell: 3 s on 16 vCPUs (AMD EPYC).", "r²SCAN single point, 3 runs (2 atoms, 6,912 k-points): 5 to 6 s each on 4 vCPUs (AMD EPYC), summing to 16 s.", "r²SCAN single point, 14 runs: from 21 s (64 atoms, 3×3×3 k-mesh, spin-polarised) to 6.3 min (64 atoms, 6×6×6 k-mesh) on 16 vCPUs (AMD EPYC), summing to 19 min.", "r²SCAN relaxation in a fixed cell, 19 runs (3×3×3 k-mesh): from 14 s (64 atoms, 3 steps) to 2.2 min (64 atoms, 8 steps) on 16 vCPUs (AMD EPYC), summing to 16 min.", "Together these used 9.4 vCPU-hours.", "Its runs, timed or not, include those on the perfect crystal, but not any shared ones behind its elements' energies and its competing phases."]}}